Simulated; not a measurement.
{"material": "Bi(0001) on Pt₂Si(112) (ThH₂ structure)", "family": "metal films on silicides and a germanide", "design": {"metal": "Bi(0001)", "substrate": "Pt2Si(112)"}, "interface": "Bi(0001) on Pt₂Si(112) (ThH₂ structure)", "metal_structure": "α-arsenic", "model": "A clean film on a clean face, at 0 K. It is strained to a common cell with at least six of its atoms to a layer, and never to a smaller one or a multiple of that, even where the two lattices match, so it usually meets the face at many different sites. The work of adhesion is the work to part them, or twice the metal's surface energy if that is less. The contact angle follows from it by the Young–Dupré equation.", "method": "r²SCAN+rVV10 with PAW at 450 eV, in the DFT code. The learned potential PET-MAD searched for the face's reconstruction and the film's placing, and DFT relaxed the lowest that it found, with the ceramic's lower half held and the film's outer layers rigid. There is no dipole correction. The metal's surface energy is for the film's own strain, by r²SCAN+rVV10, with its own PAW datasets and a smooth cutoff centred on 330 eV. The crystal was strained in the plane as the film is, and its planes' spacing was relaxed. A slab of eight such planes, with one cell in the plane and so no room to reconstruct, was relaxed along its normal, and counted from that crystal. Left free, its planes had moved sideways by under 0.5 Å. With no strain that method gives 0.31 J/m², against 0.31 at 450 eV in the DFT code. Each material's crystal, the ceramic's surface energy and an insulator's band edges were calculated once beforehand, and aren't among this design's timed runs. The crystals and edges are from the DFT code, and a surface energy whose method isn't given above is from the DFT code.", "check_against_measurements": {"summary": "No measurement of wetting was found for these crystals, so the values are unchecked. On insulating oxides and halides, the same method's changes were 0.73 J/m² off, against 0.84 for predicting none.", "properties": {}}, "warnings": ["There is no spin–orbit coupling, which weakens the bonds of metallic bismuth, and lowers the conduction edge of a compound of lead or bismuth."], "caution": "Some of these results are doubtful; see the notes after them.", "work_of_adhesion_J_per_m2": 0.73, "work_to_part_J_per_m2": 1.25, "work_to_part_before_sides_relax_J_per_m2": 1.35, "work_to_part_by_PET_MAD_J_per_m2": 0.93, "given_back_as_sides_relax_J_per_m2": {"film": 0.05, "ceramic": 0.05}, "contact_angle_degrees": 0, "metal_surface_energy_J_per_m2": 0.36, "ceramic_surface_energy_mean_of_both_faces_J_per_m2": 1.81, "first_layer_above_highest_ceramic_atom_angstrom": 2.59, "first_layer_to_nearest_ceramic_atom": {"Bi–Si": {"least_angstrom": 3.35, "mean_angstrom": 3.72, "film_atoms": 7, "film_atoms_near_the_least": 3, "near_means_within_angstrom": 0.35}, "Bi–Pt": {"least_angstrom": 2.7, "mean_angstrom": 2.77, "film_atoms": 7, "film_atoms_near_the_least": 7, "near_means_within_angstrom": 0.35}}, "in_the_top_angstrom_of_a_cell_of_the_bare_face": "1 Si and 2 Pt", "area_angstrom2": 135.8, "film_principal_strains": [0.055, 0.0388], "angle_as_laid_between_film_shortest_in_plane_bond_and_face_shortest_repeat_degrees": 30.4, "k_mesh": [3, 2, 1], "crystals": ["Pt₂Si is indexed in I4/mmm, with a = 3.935 Å, c = 5.933 Å, as DFT relaxed it. It started from the Crystallography Open Database's entry 1539010, which PET-MAD relaxed first.", "Bi is indexed in R-3m, with a = 4.521 Å, c = 12.034 Å, as DFT relaxed it. It started from the Crystallography Open Database's entry 9009658, which PET-MAD relaxed first."], "structure_relaxed_by_PET_MAD": {"cell_angstrom": [[0.0, -8.134, 0.0], [16.693, -4.067, 0.0], [0.0, 0.0, 31.176]], "elements": ["Si", "Si", "Si", "Si", "Si", "Si", "Pt", "Pt", "Pt", "Pt", "Pt", "Pt", "Pt", "Pt", "Pt", "Pt", "Pt", "Pt", "Si", "Si", "Si", "Si", "Si", "Si", "Pt", "Pt", "Pt", "Pt", "Pt", "Pt", "Pt", "Pt", "Pt", "Pt", "Pt", "Pt", "Si", "Si", "Si", "Si", "Si", "Si", "Pt", "Pt", "Pt", "Pt", "Pt", "Pt", "Pt", "Pt", "Pt", "Pt", "Pt", "Pt", "Pt", "Pt", "Pt", "Pt", "Pt", "Pt", "Pt", "Pt", "Pt", "Pt", "Pt", "Pt", "Si", "Si", "Si", "Si", "Si", "Si", "Pt", "Pt", "Pt", "Pt", "Pt", "Pt", "Pt", "Pt", "Pt", "Pt", "Pt", "Pt", "Si", "Si", "Si", "Si", "Si", "Si", "Bi", "Bi", "Bi", "Bi", "Bi", "Bi", "Bi", "Bi", "Bi", "Bi", "Bi", "Bi", "Bi", "Bi", "Bi", "Bi", "Bi", "Bi", "Bi", "Bi", "Bi", "Bi", "Bi", "Bi", "Bi", "Bi", "Bi", "Bi", "Bi", "Bi", "Bi", "Bi", "Bi", "Bi", "Bi", "Bi", "Bi", "Bi", "Bi", "Bi", "Bi", "Bi"], "positions_angstrom": [[8.344, -5.712, 5.5], [2.779, -5.712, 5.5], [8.344, -9.779, 5.5], [2.779, -1.645, 5.5], [13.908, -5.712, 5.5], [13.908, -9.779, 5.5], [6.999, -7.745, 5.642], [1.435, -7.745, 5.642], [6.999, -3.678, 5.642], [1.435, -3.678, 5.642], [12.564, -7.745, 5.642], [12.564, -3.678, 5.642], [9.686, -7.745, 5.645], [4.121, -7.745, 5.645], [9.686, -3.678, 5.645], [4.121, -3.678, 5.645], [15.25, -7.745, 5.645], [15.25, -11.812, 5.645], [11.127, -7.744, 7.542], [5.563, -7.744, 7.542], [11.127, -3.677, 7.542], [5.563, -3.677, 7.542], [16.692, -7.744, 7.542], [16.692, -11.811, 7.542], [9.742, -5.711, 7.583], [4.177, -5.711, 7.583], [9.742, -9.778, 7.583], [4.177, -1.644, 7.583], [15.306, -5.711, 7.583], [15.306, -9.778, 7.583], [6.95, -5.71, 7.583], [1.385, -5.71, 7.583], [6.95, -9.777, 7.583], [1.385, -1.644, 7.583], [12.514, -5.71, 7.583], [12.514, -9.777, 7.583], [8.346, -5.71, 9.574], [2.782, -5.71, 9.574], [8.346, -9.777, 9.574], [2.782, -1.643, 9.574], [13.911, -5.71, 9.574], [13.911, -9.777, 9.574], [6.956, -7.743, 9.574], [1.391, -7.743, 9.574], [6.956, -3.676, 9.574], [1.391, -3.676, 9.574], [12.52, -7.743, 9.574], [12.52, -3.676, 9.574], [9.738, -7.743, 9.574], [4.173, -7.743, 9.574], [9.738, -3.676, 9.574], [4.173, -3.676, 9.574], [15.302, -7.743, 9.574], [15.302, -11.81, 9.574], [9.748, -5.732, 11.582], [4.185, -5.711, 11.578], [9.748, -9.752, 11.577], [4.184, -1.636, 11.577], [15.31, -5.718, 11.587], [15.31, -9.762, 11.586], [6.948, -5.701, 11.586], [1.38, -5.718, 11.578], [6.948, -9.782, 11.586], [1.38, -1.632, 11.575], [12.512, -5.686, 11.58], [12.512, -9.801, 11.585], [11.156, -7.742, 11.684], [5.58, -7.739, 11.684], [11.107, -3.675, 11.687], [5.559, -3.673, 11.696], [16.708, -7.741, 11.696], [16.671, -11.807, 11.685], [6.958, -7.733, 13.682], [1.426, -7.734, 13.625], [6.999, -3.666, 13.656], [1.432, -3.672, 13.648], [12.541, -7.738, 13.631], [12.564, -3.67, 13.65], [9.702, -7.738, 13.644], [4.15, -7.736, 13.639], [9.716, -3.672, 13.623], [4.138, -3.669, 13.653], [15.267, -7.733, 13.658], [15.31, -11.804, 13.691], [8.348, -5.719, 13.583], [2.786, -5.725, 13.571], [8.346, -9.756, 13.579], [2.784, -1.619, 13.568], [13.917, -5.696, 13.582], [13.917, -9.78, 13.586], [7.506, -11.909, 16.382], [5.386, -7.866, 16.128], [2.93, -11.889, 16.317], [12.326, -11.938, 16.364], [10.165, -16.01, 16.324], [17.058, -11.936, 16.154], [14.975, -15.991, 16.393], [9.934, -13.314, 17.807], [7.749, -9.201, 17.843], [5.244, -13.432, 17.85], [14.731, -13.291, 17.85], [12.554, -9.238, 17.829], [2.877, -9.155, 17.765], [17.279, -17.479, 17.827], [7.66, -14.56, 20.052], [5.275, -10.492, 20.052], [2.89, -6.426, 20.052], [12.429, -14.56, 20.052], [10.045, -10.492, 20.052], [17.199, -14.56, 20.052], [14.814, -10.492, 20.052], [7.66, -11.848, 21.665], [5.275, -7.781, 21.665], [2.89, -11.848, 21.665], [12.429, -11.848, 21.665], [10.045, -15.915, 21.665], [17.199, -11.848, 21.665], [14.814, -15.915, 21.665], [10.045, -13.204, 24.064], [7.66, -9.137, 24.064], [5.275, -13.204, 24.064], [14.814, -13.204, 24.064], [12.429, -9.137, 24.064], [2.89, -9.137, 24.064], [17.199, -17.271, 24.064], [7.66, -14.56, 25.676], [5.275, -10.492, 25.676], [2.89, -6.426, 25.676], [12.429, -14.56, 25.676], [10.045, -10.492, 25.676], [17.199, -14.56, 25.676], [14.814, -10.492, 25.676]]}, "structure_relaxed_by_DFT": {"cell_angstrom": [[0.0, -8.134, 0.0], [16.693, -4.067, 0.0], [0.0, 0.0, 31.176]], "elements": ["Si", "Si", "Si", "Si", "Si", "Si", "Pt", "Pt", "Pt", "Pt", "Pt", "Pt", "Pt", "Pt", "Pt", "Pt", "Pt", "Pt", "Si", "Si", "Si", "Si", "Si", "Si", "Pt", "Pt", "Pt", "Pt", "Pt", "Pt", "Pt", "Pt", "Pt", "Pt", "Pt", "Pt", "Si", "Si", "Si", "Si", "Si", "Si", "Pt", "Pt", "Pt", "Pt", "Pt", "Pt", "Pt", "Pt", "Pt", "Pt", "Pt", "Pt", "Pt", "Pt", "Pt", "Pt", "Pt", "Pt", "Pt", "Pt", "Pt", "Pt", "Pt", "Pt", "Si", "Si", "Si", "Si", "Si", "Si", "Pt", "Pt", "Pt", "Pt", "Pt", "Pt", "Pt", "Pt", "Pt", "Pt", "Pt", "Pt", "Si", "Si", "Si", "Si", "Si", "Si", "Bi", "Bi", "Bi", "Bi", "Bi", "Bi", "Bi", "Bi", "Bi", "Bi", "Bi", "Bi", "Bi", "Bi", "Bi", "Bi", "Bi", "Bi", "Bi", "Bi", "Bi", "Bi", "Bi", "Bi", "Bi", "Bi", "Bi", "Bi", "Bi", "Bi", "Bi", "Bi", "Bi", "Bi", "Bi", "Bi", "Bi", "Bi", "Bi", "Bi", "Bi", "Bi"], "positions_angstrom": [[8.344, -5.712, 5.5], [2.779, -5.712, 5.5], [8.344, -9.779, 5.5], [2.779, -1.645, 5.5], [13.908, -5.712, 5.5], [13.908, -9.779, 5.5], [6.999, -7.745, 5.642], [1.435, -7.745, 5.642], [6.999, -3.678, 5.642], [1.435, -3.678, 5.642], [12.564, -7.745, 5.642], [12.564, -3.678, 5.642], [9.686, -7.745, 5.645], [4.121, -7.745, 5.645], [9.686, -3.678, 5.645], [4.121, -3.678, 5.645], [15.25, -7.745, 5.645], [15.25, -11.812, 5.645], [11.127, -7.744, 7.542], [5.563, -7.744, 7.542], [11.127, -3.677, 7.542], [5.563, -3.677, 7.542], [16.692, -7.744, 7.542], [16.692, -11.811, 7.542], [9.742, -5.711, 7.583], [4.177, -5.711, 7.583], [9.742, -9.778, 7.583], [4.177, -1.644, 7.583], [15.306, -5.711, 7.583], [15.306, -9.778, 7.583], [6.95, -5.71, 7.583], [1.385, -5.71, 7.583], [6.95, -9.777, 7.583], [1.385, -1.644, 7.583], [12.514, -5.71, 7.583], [12.514, -9.777, 7.583], [8.346, -5.71, 9.574], [2.782, -5.71, 9.574], [8.346, -9.777, 9.574], [2.782, -1.643, 9.574], [13.911, -5.71, 9.574], [13.911, -9.777, 9.574], [6.956, -7.743, 9.574], [1.391, -7.743, 9.574], [6.956, -3.676, 9.574], [1.391, -3.676, 9.574], [12.52, -7.743, 9.574], [12.52, -3.676, 9.574], [9.738, -7.743, 9.574], [4.173, -7.743, 9.574], [9.738, -3.676, 9.574], [4.173, -3.676, 9.574], [15.302, -7.743, 9.574], [15.302, -11.81, 9.574], [9.749, -5.73, 11.568], [4.185, -5.714, 11.569], [9.749, -9.769, 11.561], [4.185, -1.652, 11.565], [15.309, -5.724, 11.578], [15.307, -9.772, 11.577], [6.95, -5.71, 11.575], [1.379, -5.717, 11.568], [6.949, -9.792, 11.576], [1.38, -1.653, 11.563], [12.512, -5.702, 11.566], [12.512, -9.8, 11.573], [11.156, -7.75, 11.631], [5.579, -7.75, 11.631], [11.109, -3.683, 11.632], [5.562, -3.683, 11.644], [16.7, -7.75, 11.647], [16.671, -11.816, 11.628], [6.965, -7.763, 13.622], [1.432, -7.767, 13.559], [7.0, -3.7, 13.604], [1.425, -3.706, 13.601], [12.53, -7.76, 13.596], [12.558, -3.697, 13.59], [9.7, -7.763, 13.574], [4.145, -7.767, 13.579], [9.723, -3.698, 13.581], [4.14, -3.707, 13.597], [15.261, -7.765, 13.608], [15.3, -11.827, 13.628], [8.35, -5.743, 13.578], [2.783, -5.753, 13.567], [8.356, -9.793, 13.569], [2.782, -1.662, 13.559], [13.907, -5.727, 13.576], [13.908, -9.804, 13.583], [7.478, -11.902, 16.328], [5.395, -7.91, 16.06], [2.914, -11.896, 16.255], [12.238, -11.921, 16.276], [10.268, -15.994, 16.216], [16.984, -11.955, 16.056], [15.018, -15.973, 16.335], [9.901, -13.316, 17.712], [7.802, -9.154, 17.722], [5.221, -13.467, 17.735], [14.672, -13.246, 17.751], [12.594, -9.222, 17.735], [2.836, -9.126, 17.633], [17.284, -17.515, 17.722], [7.658, -14.551, 19.942], [5.274, -10.484, 19.942], [2.889, -6.417, 19.942], [12.428, -14.551, 19.942], [10.043, -10.484, 19.942], [17.197, -14.551, 19.942], [14.812, -10.484, 19.942], [7.658, -11.84, 21.554], [5.274, -7.773, 21.554], [2.889, -11.84, 21.554], [12.428, -11.84, 21.554], [10.043, -15.907, 21.554], [17.197, -11.84, 21.554], [14.812, -15.907, 21.554], [10.043, -13.196, 23.953], [7.658, -9.128, 23.953], [5.274, -13.196, 23.953], [14.812, -13.196, 23.953], [12.428, -9.128, 23.953], [2.889, -9.128, 23.953], [17.197, -17.262, 23.953], [7.658, -14.551, 25.566], [5.274, -10.484, 25.566], [2.889, -6.417, 25.566], [12.428, -14.551, 25.566], [10.043, -10.484, 25.566], [17.197, -14.551, 25.566], [14.812, -10.484, 25.566]]}, "work_of_adhesion_is_capped": "The calculated work to part is larger than the metal's own work of cohesion, so the work of adhesion is the latter. The work to part is the interface's, and a margin of under about 0.1 J/m² doesn't settle which would break first.", "notes_on_the_results": {"warnings": ["To fit the cell, the film's area is enlarged by over 5%. The metal's surface energy is that strained film's. The comparison with measurements used unstrained ones, so it doesn't test this one.", "The work to part, the contact angle and any cap on the work of adhesion are the strained film's too. A thick film or a drop would shed the strain, and its values would need a less strained cell."]}, "run_times": ["search of a film's placings with PET-MAD (132 atoms): 183 s on 16 vCPUs (AMD EPYC).", "r²SCAN+rVV10 relaxation of a slab, 5 runs (42 to 132 atoms): 84 to 342 s each on 16 vCPUs (AMD EPYC, Intel Xeon).", "r²SCAN+rVV10 relaxation of a metal's crystal and slab, 4 runs (2 to 8 atoms): 14 to 253 s each on 16 vCPUs (AMD EPYC, Intel Xeon)."]}